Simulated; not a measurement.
{"formula": "CaP2S6", "space_group": "C2/c", "property": "phonon spectrum", "method": {"name": "harmonic phonons by finite displacements in r²SCAN", "program": "The DFT code for the forces and phonopy 4.13 for the interpolation, with our own scripts for the force constants and sums", "known_error": "In our tests of r²SCAN on insulators without moments, the highest optical frequency at Γ, without any longitudinal shift, was typically 1.3% from the measured one (91 crystals) and the entropy at 298 K 1.2% (62), with nine in ten within about 6 and 4%, but one soft polar mode was 30% too low."}, "notes": ["The force constants are from frozen waves at 6 distinct wavevectors, on a superlattice that is at least 11 Å across.", "The LO–TO splitting is from Born charges and ε∞ found by perturbation theory with r²SCAN.", "The optical frequencies at Γ are without the shift of the longitudinal modes.", "The sums over the modes are given whether or not the crystal survives to each temperature, and leave out anharmonicity and thermal expansion.", "An instability between the calculated wavevectors could be missed, as could a weak one to a uniform strain.", "The Debye temperature is that of a Debye spectrum with the same mean frequency, and can lie far from the usual one, which rests on the sound waves.", "The dispersion's lines are in the reciprocal axes of the conventional cell, and run from Γ up to the wave that doubles the primitive cell. A point with * is interpolated, which is least sure for the lowest branches, and can make a real mode imaginary. At ζ = 0 the longitudinal modes have their shift for that direction.", "Wavevectors q are in the reciprocal axes of the conventional cell.", "The remaining notes are on the crystal's structure and ground state.", "The gap in r²SCAN is typically 20 to 30% too narrow, by our tests."], "structure": {"cell": {"a": 12.207, "b": 12.173, "c": 5.93, "beta": 103.18}, "sites": [["Ca", "4e", 0, 0.1313, 0.25], ["P", "8f", 0.21, 0.4216, 0.2524], ["S", "8f", 0.1209, 0.0803, 0.6998], ["S", "8f", 0.134, 0.2908, 0.0971], ["S", "8f", 0.1469, 0.434, 0.5568]], "relaxed_in": "r²SCAN", "starting_structure": "a calculated one from the Alexandria database"}, "values": {"has_imaginary_modes": false, "highest_frequency_cm-1": 665, "optical_frequencies_at_gamma_cm-1": [49, 54, 68, 71, 86, 90, 92, 94, 97, 103, 118, 118, 125, 140, 156, 156, 172, 175, 178, 180, 182, 189, 192, 200, 230, 230, 236, 245, 252, 253, 259, 260, 261, 311, 312, 372, 373, 381, 384, 391, 392, 477, 481, 496, 498, 575, 585, 624, 627, 632, 636], "highest_longitudinal_frequency_at_gamma_cm-1": 658, "frequencies_at_zone_boundary_cm-1": {"q = (0, 0, 1/2)": [22, 22, 66, 66, 68, 68, 80, 80, 99, 99, 107, 107, 119, 119, 133, 133, 141, 141, 159, 159, 174, 174, 181, 181, 192, 192, 223, 223, 231, 231, 239, 239, 247, 247, 278, 278, 286, 286, 382, 382, 388, 388, 432, 432, 445, 445, 543, 543, 554, 554, 633, 633, 636, 636], "q = (1/2, 1/2, 0)": [32, 43, 43, 52, 56, 71, 75, 82, 82, 90, 95, 103, 106, 115, 127, 133, 145, 155, 160, 162, 176, 178, 182, 184, 186, 192, 204, 226, 234, 238, 248, 251, 255, 257, 262, 266, 312, 312, 372, 373, 383, 384, 392, 392, 478, 482, 500, 500, 581, 584, 622, 631, 635, 659], "q = (1/2, 1/2, 1/2)": [37, 47, 54, 68, 76, 78, 79, 86, 94, 102, 110, 115, 116, 121, 122, 133, 141, 145, 155, 159, 163, 170, 180, 180, 191, 191, 219, 221, 234, 235, 238, 244, 248, 258, 278, 279, 283, 283, 384, 384, 386, 389, 434, 435, 437, 440, 545, 546, 550, 555, 628, 634, 635, 645], "q = (1, 0, 0)": [41, 43, 48, 52, 68, 72, 74, 79, 91, 94, 95, 97, 118, 118, 126, 138, 151, 153, 158, 159, 171, 173, 179, 181, 188, 195, 205, 230, 233, 234, 249, 253, 254, 256, 264, 270, 310, 315, 372, 373, 384, 384, 390, 394, 478, 480, 497, 506, 568, 589, 616, 626, 638, 665], "q = (1, 0, 1/2)": [44, 44, 72, 72, 78, 78, 87, 87, 99, 99, 107, 107, 114, 114, 136, 136, 141, 141, 154, 154, 162, 162, 180, 180, 189, 189, 220, 220, 233, 233, 246, 246, 260, 260, 278, 278, 281, 281, 385, 385, 388, 388, 433, 433, 439, 439, 546, 546, 552, 552, 626, 626, 646, 646]}, "dispersion_cm-1": {"(ζ, 0, 0)": {"ζ = 0": [0, 0, 0, 49, 54, 71, 76, 86, 90, 92, 94, 97, 103, 118, 122, 125, 140, 156, 171, 172, 178, 180, 181, 182, 189, 192, 200, 230, 230, 241, 245, 252, 253, 259, 260, 266, 311, 312, 372, 373, 381, 384, 392, 392, 477, 481, 496, 498, 585, 586, 624, 632, 636, 660], "ζ = 1/2*": [25, 28, 50, 54, 57, 64, 73, 84, 91, 92, 99, 99, 107, 108, 127, 129, 146, 157, 162, 167, 175, 177, 179, 184, 186, 196, 203, 227, 237, 238, 247, 249, 254, 258, 262, 269, 311, 314, 372, 373, 382, 383, 392, 393, 477, 481, 497, 502, 577, 588, 622, 628, 636, 663], "ζ = 1": [41, 43, 48, 52, 68, 72, 74, 79, 91, 94, 95, 97, 118, 118, 126, 138, 151, 153, 158, 159, 171, 173, 179, 181, 188, 195, 205, 230, 233, 234, 249, 253, 254, 256, 264, 270, 310, 315, 372, 373, 384, 384, 390, 394, 478, 480, 497, 506, 568, 589, 616, 626, 638, 665]}, "(0, ζ, 0)": {"ζ = 0": [0, 0, 0, 49, 57, 68, 71, 86, 90, 92, 94, 97, 103, 118, 118, 130, 142, 156, 156, 172, 175, 178, 182, 186, 192, 200, 212, 230, 230, 236, 247, 252, 253, 259, 260, 261, 312, 312, 372, 373, 384, 384, 391, 392, 478, 481, 498, 510, 575, 585, 624, 627, 632, 656], "ζ = 1/2*": [28, 31, 55, 58, 60, 67, 67, 79, 86, 91, 96, 100, 109, 116, 131, 132, 142, 151, 157, 166, 170, 182, 182, 186, 191, 193, 207, 230, 230, 235, 247, 252, 255, 257, 264, 265, 311, 314, 372, 373, 384, 384, 390, 393, 478, 481, 497, 508, 572, 588, 620, 627, 636, 659], "ζ = 1": [41, 43, 48, 52, 68, 72, 74, 79, 91, 94, 95, 97, 118, 118, 126, 138, 151, 153, 158, 159, 171, 173, 179, 181, 188, 195, 205, 230, 233, 234, 249, 253, 254, 256, 264, 270, 310, 315, 372, 373, 384, 384, 390, 394, 478, 480, 497, 506, 568, 589, 616, 626, 638, 665]}, "(0, 0, ζ)": {"ζ = 0": [0, 0, 0, 49, 54, 68, 71, 86, 90, 92, 94, 97, 103, 118, 121, 125, 140, 156, 156, 172, 175, 178, 180, 182, 189, 192, 200, 230, 230, 236, 245, 253, 259, 260, 261, 270, 311, 312, 373, 378, 381, 384, 392, 434, 477, 481, 496, 498, 575, 585, 624, 629, 632, 636], "ζ = 1/4*": [25, 27, 46, 48, 62, 76, 81, 84, 89, 96, 101, 102, 109, 111, 130, 135, 138, 146, 153, 166, 173, 173, 176, 187, 190, 194, 209, 222, 236, 240, 241, 244, 248, 254, 269, 279, 297, 301, 378, 383, 384, 385, 403, 436, 457, 462, 519, 524, 565, 576, 629, 632, 634, 636], "ζ = 1/2": [22, 22, 66, 66, 68, 68, 80, 80, 99, 99, 107, 107, 119, 119, 133, 133, 141, 141, 159, 159, 174, 174, 181, 181, 192, 192, 223, 223, 231, 231, 239, 239, 247, 247, 278, 278, 286, 286, 382, 382, 388, 388, 432, 432, 445, 445, 543, 543, 554, 554, 633, 633, 636, 636]}}, "density_of_states": {"bin_width_cm-1": 40, "percent_of_modes": [2, 10, 13, 11, 12, 7, 11, 4, 0, 9, 3, 3, 2, 3, 3, 5, 2]}, "mean_frequency_cm-1": 261, "mean_frequency_by_element_cm-1": {"Ca": 147, "P": 393, "S": 236}, "debye_temperature_of_the_mean_frequency_K": 501, "widest_gap_cm-1": 57, "branch_groups": [{"branches": 38, "range_cm-1": [0, 315], "kinetic_energy_percent": {"S": 72, "Ca": 16, "P": 12}}, {"branches": 8, "range_cm-1": [372, 482], "kinetic_energy_percent": {"S": 67, "P": 33}}, {"branches": 4, "range_cm-1": [496, 589], "kinetic_energy_percent": {"P": 59, "S": 41}}, {"branches": 4, "range_cm-1": [616, 665], "kinetic_energy_percent": {"P": 61, "S": 39}}], "zero_point_energy_meV_per_atom": 48.6, "vibrational_free_energy_meV_per_atom": {"50 K": 48, "100 K": 45, "200 K": 30, "298 K": 5, "600 K": -109, "1000 K": -317}, "vibrational_entropy_J_per_K_mol_atoms": {"50 K": 3.3, "100 K": 9.2, "200 K": 19.7, "298 K": 27.7, "600 K": 43.6, "1000 K": 56.0}, "isochoric_heat_capacity_J_per_K_mol_atoms": {"50 K": 5.7, "100 K": 11.8, "200 K": 18.3, "298 K": 21.2, "600 K": 23.8, "1000 K": 24.5}, "isochoric_specific_heat_at_298_K_J_per_g_K": 0.648, "mean_on_site_force_constant_N_per_m": {"Ca": 64, "P": 354, "S": 151}, "rms_displacement_along_one_axis_at_298_K_Å": {"Ca": 0.164, "P": 0.119, "S": 0.145}, "rms_displacement_along_one_axis_at_0_K_Å": {"Ca": 0.063, "P": 0.05, "S": 0.061}, "rms_displacement_by_axis_at_298_K_Å": {"Ca": {"a": 0.189, "b": 0.142, "c": 0.174}, "P": {"a": 0.108, "b": 0.133, "c": 0.113}, "S": {"a": 0.133, "b": 0.157, "c": 0.14}}}, "ground_state": {"method": "r²SCAN", "program": "dft", "energy_above_hull_meV_per_atom": 90, "magnetic_order": "none"}, "notes_on_the_results": {"notes": ["The zone's boundary is listed only where a wave doubles the cell. The softest mode there has 55% of its kinetic energy on S, 34% on Ca and 11% on P. Ca moves furthest."]}, "run_times": {"this_property": ["r²SCAN single point, 125 runs: from 7 s (18 atoms, 96 k-points) to 65 s (36 atoms, 48 k-points) on 16 vCPUs, summing to 69 min.", "r²SCAN DFPT permittivity and Born charges with their ground state (18 atoms, 40 k-points, further k-points of its own for the field's response): 29 s on 16 vCPUs (Intel Xeon).", "phonopy, phonon spectrum and thermal properties from given force constants (18 atoms): 3 s on 4 vCPUs (AMD EPYC).", "phonopy, phonon density of states from given force constants (18 atoms): 2 s on 4 vCPUs (AMD EPYC).", "phonopy, phonon dispersion from given force constants (18 atoms): 2 s on 4 vCPUs (AMD EPYC).", "Together these used 19 vCPU-hours."]}}